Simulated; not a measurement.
{"film": "amorphous Si₂N₂O", "guest": "Ba", "method": "Plane-wave PAW DFT in our DFT code, at Γ, in fixed periodic cells with one added atom of the guest. Many starts were proposed by a learned potential, and r²SCAN found every structure here, with a cutoff of 330 eV, coarse grids and a held total spin. Energies are single points at those structures, with a free spin and the program's search for lower electronic states, in r²SCAN, r²SCAN+rVV10 and PBEsol at 570 eV, and in HSE06 and DD-PBE0 at 510 eV. (The cutoffs are smooth, and the program's warnings quote their upper ends, 10% higher.) Another method may prefer another site, spin or path than r²SCAN's. DD-PBE0 is PBE0 with 1/ε∞ of exact exchange, here 0.3. A full shell with a wide gap was tested for a magnetic state only in r²SCAN. There is no spin–orbit coupling, and no thermal or zero-point term. A cell's highest filled and lowest empty Kohn–Sham levels are given where they lie at the guest, shifted for its images, which can put them outside the gap.", "cells": "The film is modelled by 6 periodic cells, with no surface, which were chosen from 32 for a low energy, a wide gap and few dangling bonds. First the learned potential PET-MAD-S 1.6 quenched 1 from the melt at a median rate of about 60 K/ps, with springs to keep hot anions from pairing; learned NEP potentials quenched 5 from the melt at a median rate of about 4 K/ps and a chosen density, with springs against gas molecules, and the learned PET-MAD-S 1.6 annealed those. r²SCAN, in an earlier build of our DFT code, then aged each by keeping whichever of over 100 local disturbances lowered it, and r²SCAN+rVV10 relaxed it to zero stress. This record uses 3 of them.", "check_against_measurements": "We found no measured energy of solution or charge level to check these against. Ten ions' bonds in silica, two silicate glasses and As₂Se₃ were a mean of 3.7% from those in X-ray absorption, and mostly too long, which missed our mark of 3%. The measured ions have compensating charges nearby, which these lack, and six are in a glass of another composition.", "known_errors": "Cells scatter by a median 0.14 eV, and in 10 trials another seed's first search moved the stablest energy by a mean of 0.15 eV (each about 6% of a typical one), and at worst by 0.65 eV. In cells four times as large, 9 energies at charge +1 moved by a mean of 0.02 eV (about 1%), 16 at +2 by 0.10 eV (2%), and 10 at higher charges by 0.25 eV (5%), and at worst by 0.53 eV. About a tenth of charged sites have a potential that is centred away from the guest, and can be further off. VASP's r²SCAN, at the same structures, differed from 21 energies of solution by a mean of 0.04 eV (1.5%). A search twice as hard found a site over 0.1 eV lower for 16 of 81 charges, and ended that much higher for 3. Real films have rarer and deeper sites, and other defects, than a few small cells do, and their density may differ.", "film_alone": {"atoms_in_a_cell": {"N": 44, "O": 22, "Si": 44}, "density_g_per_cm3": 2.84, "r²SCAN_permittivity_at_Γ_as_a_median_of_three_cells": {"static": 6.3, "optical": 3.3}, "gap_at_Γ_eV": {"r²SCAN": 3.74, "r²SCAN+rVV10": 3.68, "PBEsol": 3.19, "HSE06": 4.68, "DD-PBE0": 5.89}, "flaws_summed_over_these_cells": {"O with 3 bonds": 1, "Si with 5 bonds": 1, "N with 4 bonds": 1, "N with 2 bonds": 1}}, "definitions": "An energy of solution is that of moving one atom from its own crystal (bcc Ba, relaxed in each semilocal method on a dense mesh), or from the vacuum, to the lowest site found in a cell. Any electrons go to or from the middle of that method's gap. A real contact sets another Fermi level, and each eV higher adds the charge × 1 eV, so a negative energy needn't mean that the metal dissolves. A charge is the whole cell's, and needn't be the guest's oxidation state. Its images are corrected by Kumagai and Oba's scheme. Charges from 0 to +2 were tried. A learned potential relaxed over 100 starts in a cell, in its voids and its bonds, and at each charge r²SCAN relaxed the lowest few and some others. The guest replaces no atom, so a slow reaction with the film could end lower. A charge has values only if r²SCAN leaves no loose electron, hole or spin in the film in at least half of the cells, though the film's own bonds may take up or give a pair of electrons. A level under 0 or over the gap lies in a band. Two of the film's atoms count as bonded up to 0.33 Å over their covalent radii's sum, unless both are Si, Ge, B or P and they share two or more N, O or C neighbours. A bond is listed as broken or made only if their distance also changes by over 0.5 Å, and a metal's contacts with metals, Si or Ge aren't listed.", "stablest_charge_at_mid-gap": {"r²SCAN": "0", "r²SCAN+rVV10": "0", "PBEsol": "0", "HSE06": "+2", "DD-PBE0": "+2"}, "its_mean_energy_of_solution_eV": {"from_its_crystal": {"r²SCAN": -2.02, "r²SCAN+rVV10": -2.39, "PBEsol": -2.02}, "from_the_free_atom": {"r²SCAN": -4.04, "r²SCAN+rVV10": -4.59, "PBEsol": -4.14, "HSE06": -3.46, "DD-PBE0": -3.64}}, "references'_moments_μB": {"an_atom_of_its_crystal": {"r²SCAN": 0.0, "r²SCAN+rVV10": 0.1, "PBEsol": 0.0}}, "mean_charge_levels_over_the_valence_edge_eV": {"r²SCAN": {"+2/0": 1.68}, "r²SCAN+rVV10": {"+2/0": 1.66}, "PBEsol": {"+2/0": 1.41}, "HSE06": {"+2/0": 2.37}, "DD-PBE0": {"+2/0": 3.04}}, "methods_agree_on": {"the_stablest_charge": false, "the_sign_from_its_crystal": true, "the_sign_from_the_free_atom": true}, "by_charge": {"0": {"mean_from_its_crystal_eV": {"r²SCAN": -2.02, "r²SCAN+rVV10": -2.39, "PBEsol": -2.02}, "mean_from_the_free_atom_eV": {"r²SCAN": -4.04, "r²SCAN+rVV10": -4.59, "PBEsol": -4.14, "HSE06": -3.41, "DD-PBE0": -3.44}, "r²SCAN_lowest_sites": {"cell 1": {"from_its_crystal_eV": -1.42, "film's_bonds_changed": {"broken": {"Si–N": 1}, "made": {"Si–Si": 1}}, "neighbours_Å": "O 2.62, O 2.63, O 2.65, O 3.06, N 3.18, O 3.19, N 3.24, N 3.37, N 3.42, N 3.45", "guest's_Bader_charge_e": 1.66, "cell's_moment_μB": 0, "atoms_within_3.6_Å_of_the_guest_xyz": "O -1.50 -1.86 1.06; O -1.80 1.89 0.33; O 0.02 -1.49 -2.19; O 2.44 1.00 1.54; N 0.88 -2.06 2.26; O 0.09 2.09 2.40; N 2.96 0.75 -1.07; Si 2.76 1.87 0.23; N 2.99 -1.45 0.56; Si -1.19 2.74 1.62; N 1.24 -3.15 -0.46; N 1.59 3.04 -0.33; Si 1.34 -2.48 -2.00; Si 1.93 -2.72 1.07; O -0.65 2.98 -1.81; Si -0.77 -2.47 2.43; N -2.72 -1.91 -1.35"}, "cell 2": {"from_its_crystal_eV": -3.14, "film's_bonds_changed": {"broken": {"Si–N": 1, "Si–O": 3}, "made": {"Si–N": 1, "Si–O": 1, "Si–Si": 1}}, "neighbours_Å": "O 2.33, N 2.83, N 2.84, N 2.87, O 2.92, O 3.04, N 3.19, O 3.25, N 3.25", "cell's_moment_μB": 0, "atoms_within_3.6_Å_of_the_guest_xyz": "O -0.26 -1.64 1.64; N 1.91 -1.95 -0.75; N -1.46 2.42 -0.27; N 2.23 0.85 -1.58; O 1.86 2.14 0.68; O 0.28 0.19 -3.02; N -2.99 -0.01 -1.13; O 2.46 -0.98 1.89; N -0.03 2.24 2.36; Si 2.68 -0.87 -1.77; Si -2.97 1.66 -0.75; Si -1.20 3.00 1.35; Si 2.88 -2.00 0.67"}, "cell 3": {"from_its_crystal_eV": -1.51, "film's_bonds_changed": {"broken": {"Si–N": 1, "Si–O": 3}, "made": {"Si–O": 3, "Si–Si": 1}}, "neighbours_Å": "O 2.73, N 2.76, N 2.85, O 2.92, N 3.07, N 3.09, O 3.19, N 3.27, N 3.38", "cell's_moment_μB": 0, "atoms_within_3.6_Å_of_the_guest_xyz": "O 2.46 -1.16 0.22; N -0.88 2.61 0.03; N -1.38 -2.49 0.24; O 1.48 -1.69 -1.86; N -0.43 -1.16 2.81; N 2.51 0.93 -1.54; O -1.00 -1.82 -2.42; N 1.95 0.34 2.60; Si 2.03 -0.35 -2.62; N -1.81 1.46 2.44; Si -1.46 -2.30 2.01; Si -2.04 -2.40 -1.32; Si -0.94 2.77 1.84; Si 3.04 -0.59 1.66; Si 2.48 -2.43 -0.77"}}}, "+2": {"mean_from_its_crystal_eV": {"r²SCAN": -1.64, "r²SCAN+rVV10": -2.04, "PBEsol": -1.65}, "mean_from_the_free_atom_eV": {"r²SCAN": -3.66, "r²SCAN+rVV10": -4.23, "PBEsol": -3.77, "HSE06": -3.46, "DD-PBE0": -3.64}, "r²SCAN_lowest_sites": {"cell 1": {"from_its_crystal_eV": -2.11, "charge_correction_in_that_eV": 1.32, "film's_bonds_changed": "none", "neighbours_Å": "O 2.59, O 2.62, O 2.71, N 3.22, O 3.26, O 3.29, O 3.32, N 3.37, N 3.46", "guest's_Bader_charge_e": 1.69, "cell's_moment_μB": 0, "atoms_within_3.6_Å_of_the_guest_xyz": "O -1.74 1.84 0.53; O 0.09 -1.62 -2.05; O -1.34 -1.93 1.34; N 3.02 0.64 -0.94; O 2.62 0.92 1.72; O 0.20 2.04 2.57; O -0.57 2.85 -1.59; N 1.67 2.93 -0.15; Si 2.87 1.77 0.37; Si -1.10 2.66 1.81; N -2.60 -1.99 -1.11; Si 1.41 -2.61 -1.79; N 1.31 -3.22 -0.22; N 1.06 -2.13 2.63; N 3.12 -1.53 0.75"}, "cell 2": {"from_its_crystal_eV": -2.38, "charge_correction_in_that_eV": 1.31, "film's_bonds_changed": "none", "neighbours_Å": "O 2.47, O 2.53, N 2.69, O 2.77, N 3.06, N 3.22, N 3.25", "guest's_Bader_charge_e": 1.64, "cell's_moment_μB": 0, "atoms_within_3.6_Å_of_the_guest_xyz": "O 0.72 -0.61 -2.28; O 0.56 -2.26 0.98; N -1.38 2.28 -0.39; O 1.94 1.91 0.52; N 0.08 2.10 2.22; N 2.84 -1.38 -0.60; Si 2.24 -2.19 0.77; N -2.98 -0.18 -1.29; Si -1.13 2.87 1.24; Si -2.88 1.49 -0.91; N 2.47 1.20 -1.98; O 2.60 -1.11 1.92; Si 2.60 -0.63 -2.17; N -2.80 -1.58 1.47"}, "cell 3": {"from_its_crystal_eV": -0.43, "charge_correction_in_that_eV": 1.3, "film's_bonds_changed": "none", "neighbours_Å": "N 2.72, O 2.75, N 2.80, O 2.89, O 3.04, N 3.17, N 3.22, N 3.41", "guest's_Bader_charge_e": 1.63, "cell's_moment_μB": 0, "atoms_within_3.6_Å_of_the_guest_xyz": "N -0.73 2.62 0.14; O 2.51 -1.06 0.38; N -1.20 -2.50 0.43; O 1.64 -1.61 -1.74; O -0.85 -1.84 -2.26; N 2.63 1.05 -1.41; N -0.25 -1.13 3.01; Si -1.88 -2.42 -1.13; Si 2.21 -0.25 -2.46; N -1.67 1.49 2.58; Si -1.28 -2.28 2.19; N 2.08 0.41 2.78; Si -0.85 2.81 1.92; Si 2.58 -2.37 -0.59; Si -2.39 2.60 -0.58"}}}}, "charges_with_no_value": {"+1": "In r²SCAN an electron lies in the film, away from the guest, in most or all of the cells."}, "doubts": ["Some of these results are doubtful; see the notes after them."], "notes_on_the_results": {"doubts": ["No lower charge than the stablest was tried.", "At charge 0 in cell 2, the guest binds to or undoes a flaw of the cell's own (O with 3 bonds, Si with 5 bonds), which may hold some of the charge, and may be rarer in a real film.", "At charge 0 in cell 3, the guest binds to or undoes a flaw of the cell's own (N with 4 bonds), which may hold some of the charge, and may be rarer in a real film."]}, "run_times": ["the guest's starting places, by geometry alone, 3 runs: 19 to 37 s each on 4 vCPUs (Intel Xeon).", "relaxations with a learned potential, and not DFT, 18 runs (111 atoms): 5 to 31 s each on one shared H100.", "relaxations at each charge, in r²SCAN at the searches' cutoff, in our DFT code, 3 runs (111 atoms): 792 to 1,294 s each on 8 vCPUs (AMD EPYC, Intel Xeon).", "single points in r²SCAN, then r²SCAN+rVV10, then PBEsol, with the search for lower states, in our DFT code, 9 runs (110 to 111 atoms): 54 to 155 s each on 8 vCPUs (AMD EPYC, AMD EPYC 9755, Intel Xeon).", "single points in HSE06, then DD-PBE0, with the search for lower states, in our DFT code, 3 runs (110 atoms): 12 to 15 s each on one H200.", "single points in HSE06, then DD-PBE0, with the search for lower states, in our DFT code, 6 runs (111 atoms): 14 to 18 s each on one H100.", "relaxations of the film with the guest taken out, in r²SCAN at the searches' cutoff, in our DFT code, 3 runs (110 atoms): 97 to 219 s each on 4 vCPUs (AMD EPYC 9755, Intel Xeon).", "single points in r²SCAN, with the search for lower states, in our DFT code, 2 runs (110 atoms): 32 to 220 s each on 8 vCPUs (AMD EPYC 9755, Intel Xeon).", "relaxations at each charge, in r²SCAN at the searches' cutoff, in our DFT code (111 atoms): 164 s on 4 vCPUs (Intel Xeon).", "the free atom in r²SCAN, in our DFT code (1 atoms): 441 s on 8 vCPUs (AMD EPYC).", "the free atom in r²SCAN+rVV10, in our DFT code (1 atoms): 303 s on 8 vCPUs (AMD EPYC).", "the free atom in PBEsol, in our DFT code (1 atoms): 15 s on 8 vCPUs (AMD EPYC).", "the free atom in HSE06, in our DFT code (1 atoms): 33 s on 8 vCPUs (AMD EPYC).", "the free atom in DD-PBE0, in our DFT code (1 atoms): 64 s on 8 vCPUs (AMD EPYC).", "the guest's own crystal, relaxed in r²SCAN, in our DFT code (1 atoms): 53 s on 8 vCPUs (AMD EPYC).", "the guest's own crystal, relaxed in r²SCAN+rVV10, in our DFT code (1 atoms): 241 s on 8 vCPUs (AMD EPYC).", "the guest's own crystal, relaxed in PBEsol, in our DFT code (1 atoms): 17 s on 8 vCPUs (AMD EPYC)."]}